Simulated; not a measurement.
{"formula": "Y3O4Br", "space_group": "Cmcm", "property": "point defect", "of": {"defect": "Br on O's site", "site": ["O", "4c", 0, 0.5666, 0.25]}, "method": {"name": "HSE06 supercell at one k-point, with the atoms held where r²SCAN left them after a search in PBEsol, and corrected for its size", "program": "VASP 6.6.1, with our DFT code for the band gap and the permittivities, and pydefect 0.10.1 for the correction"}, "notes": ["The study in r²SCAN has these doubts. A charge more negative than −1 would be unusual for this defect, and isn't counted. Its last electrons may be trapped on the host's atoms beside it. Whether a charge more negative than −1 is stable isn't known, since that turns on an energy that this method can't give. The hybrid ran only on its structures, so a level beside a charge of −2 isn't settled here either.", "Only the nearest neighbours are listed, so longer bonds may be left out.", "The remaining notes are on the crystal's structure and ground state.", "The gap in r²SCAN is typically 20 to 30% too narrow, by our tests."], "caution": "Some of these results are doubtful; see the notes after them.", "structure": {"cell": {"a": 4.064, "b": 11.721, "c": 11.616}, "sites": [["Y", "4c", 0, 0.3819, 0.25], ["Y", "8f", 0, 0.3141, 0.603], ["O", "4c", 0, 0.5666, 0.25], ["O", "4c", 0, 0.809, 0.25], ["O", "8f", 0, 0.27, 0.0896], ["Br", "4a", 0, 0, 0]], "relaxed_in": "r²SCAN", "starting_structure": "a calculated one from the Materials Project"}, "values": {"host_band_gap_eV": 5.77, "stable_charges": [1, 0, -1], "further_charges_may_be_stable": true, "transition_levels": [{"charges": "+1/0", "above_valence_band_eV": 4.98, "below_conduction_band_eV": 0.79}, {"charges": "0/-1", "above_valence_band_eV": 5.33, "below_conduction_band_eV": 0.44}]}, "ground_state": {"method": "r²SCAN", "program": "our DFT code", "energy_above_hull_meV_per_atom": 0, "magnetic_order": "none"}, "notes_on_the_results": {"notes": ["Charges from +1 to −3 were calculated, in a supercell of 80 atoms whose images lie 11.6 Å apart. There, at one mean-value k-point, away from Γ, VASP relaxed 26 defect structures with PBEsol, and then, with r²SCAN, the best at each charge that the defect held. A relaxation stops, often at its first step in the second functional, once it is predicted to gain under 4 meV more in the first or 8 meV in the second, and that gain is counted. One that runs out of steps may have up to 50 meV left. The size correction (after Kumagai and Oba) uses a static permittivity of 9.4 to 15.0 by axis. Of three sites it is on the one that is lowest at a charge of +1, by 1.43 and 1.76 eV in PBEsol. Its other charges were started only there, and on another site its levels may differ.", "VASP then ran HSE06 on five of the defect's structures and on the perfect cell, with the atoms held. Those are the states that were stable in r²SCAN or might become so, and the hybrid hasn't tested any other charge. The valence-band top is the perfect cell's highest level, moved by r²SCAN's step from its k-point to the true top, and the gap of 5.8 eV is HSE06's by our DFT code.", "As the Fermi level rises through the gap, the defect's charge goes from +1 to 0, then −1. (+1/0) lies 4.98 eV above the valence-band top and 0.79 eV below the conduction-band bottom. (0/−1) lies 5.33 eV above the valence-band top and 0.44 eV below the conduction-band bottom.", "Counting from the valence-band top, the study from r²SCAN's energies, in the same gap, has (+1/0) at 4.82 eV; (0/−1) at 5.32 eV; (−1/−2) at 5.70 eV. Not all of that study's levels are settled.", "At a charge of +1, it has 3 Y at 2.70 to 2.79 Å and 5 O at 3.02 to 3.28 Å, where O had 3 Y at 2.17 to 2.21 Å and 1 O at 2.84 Å, and lies 1.2 Å off the site. At a charge of 0, with one unpaired electron and 72% of the atoms' spin on three Y, it has 6 Y at 2.79 to 3.34 Å, 5 O at 2.90 to 3.28 Å and 2 Br at 3.37 Å, where O had 3 Y at 2.17 to 2.21 Å and 1 O at 2.84 Å, and lies 1.6 Å off the site. At a charge of −1, it has 5 O at 2.86 to 3.33 Å, 6 Y at 2.87 to 3.19 Å and 2 Br at 3.37 Å, where O had 3 Y at 2.17 to 2.21 Å and 1 O at 2.84 Å, and lies 1.8 Å off the site.", "HSE06 often makes so wide a gap too narrow, by a few tenths of an eV or, in the widest, by over 2 eV, so levels may lie further from one edge or both than is given, and one just inside the true gap may be missed."], "on_the_method": {"known_error": "This sort of defect wasn't checked systematically, but donors' levels deeper than 0.1 eV were 0.3 eV from measured ones on average, and anion vacancies' 0.5 eV."}}, "run_times": {"this_property": ["Our DFT code, r²SCAN single point (16 atoms, 40 k-points): 7 s on 4 vCPUs (Intel Xeon 6975P-C).", "Our DFT code, HSE06 single point with band energies (16 atoms, 24 k-points, bands at 1 k-point): 62 s on 16 vCPUs (AMD EPYC).", "Our DFT code, r²SCAN single point with band energies (16 atoms, 96 k-points, bands at 4 k-points): 12 s on 4 vCPUs (AMD EPYC).", "Our DFT code, r²SCAN DFPT Γ-point phonons, permittivity and Born charges with their ground state (16 atoms, 40 k-points, further k-points of its own for the field's response): 46 s on 16 vCPUs (AMD EPYC).", "pydefect, finite-size charge corrections, 31 runs: 2 to 4 s each on 4 vCPUs (AMD EPYC), summing to 88 s.", "Its runs, timed or not, include those on the perfect crystal, and the semilocal search for the defect's structures."]}}